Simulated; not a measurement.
{"formula": "CoNi5Al6", "space_group": "Cmmm", "property": "relaxed structure and formation energy", "method": {"name": "r²SCAN", "program": "dft", "known_error": "On magnetic metals in our tests, it missed measured formation enthalpies by 0.08 eV per atom and volumes by 2% on average. Its competing phases and elements may have used any of our builds. Put on one zero, their energies agreed within 0.13 meV per atom in nine of ten, but about one magnetic run in fifty ended in another state."}, "notes": ["A learned potential took the relaxation's first steps, and DFT finished it. No distortion of lower symmetry was looked for, except any that an order of spins or orbitals brings, so the crystal may be unstable against one.", "The hull is built from a list of measured and predicted phases of these elements, in the same method. Most of those were relaxed by a learned potential and then loosely by DFT, which in a few left the potential's cell as it was.", "In our tests the cohesive energies of 22 transition metals missed by 0.4 eV per atom on average, and a compound carries its elements' errors in proportion.", "The states at the Fermi level are averaged over about 0.1 eV.", "A label such as Ni1 counts that element's sites, in the structure's order.", "The formation energy is relative to ferromagnetic fcc Co (lower in r²SCAN than its usual form), ferromagnetic fcc Ni and fcc Al.", "Our list of phases has no other structure of this formula, so none was compared.", "r²SCAN puts the magnetic metals Cr, Fe and Co too low in energy beside many of their compounds, so one that has been made can seem unstable, most of all where that element is among its competing phases. In our tests, the formation energies of CoSb, Co₂P, Zr₂Co, HfCo₂, FeGe, FeSi and Cr₃Si lay about 0.1 to 0.2 eV per atom above measured ones, but those of Pt's alloys with Cr or Fe (CrPt₃, FePt, FePt₃ and Fe₃Pt) lay about as far below.", "r²SCAN can give a metal moments that are too large, or that the real one lacks, and can choose the wrong order."], "values": {"formation_energy_eV_per_atom": -0.651, "energy_above_hull_meV_per_atom": 4, "cohesive_energy_eV_per_atom": 4.78, "band_gap_eV": 0.0, "states_at_fermi_level_per_eV_per_atom": 0.36, "unenhanced_sommerfeld_coefficient_mJ_per_K2_per_mol_of_atoms": 0.84, "density_g_per_cm3": 6.06, "volume_Å3_per_atom": 11.74, "magnetic_order": "antiferromagnetic", "kind_of_order_is_decided_in_this_method": true, "net_moment_μB_per_formula_unit": 0.0, "dimensions_of_bonding": 3, "is_polar": false, "nearest_neighbours_Å": {"Co–Al": 2.47, "Ni–Al": 2.47}, "neighbours": {"Co": "8 Al (4 at 2.47 and 4 at 2.48 Å) and 6 Ni (2 at 2.86 and 4 at 2.87 Å)", "Ni1": "8 Al at 2.48 Å, 2 Co at 2.86 Å and 4 Ni at 2.87 Å", "Ni2": "8 Al at 2.48 Å, 4 Ni at 2.86 Å and 2 Co at 2.87 Å", "Ni3": "8 Al (2 at 2.47, 4 at 2.48 and 2 at 2.49 Å) and 6 Ni (2 at 2.84, 2 at 2.86 and 2 at 2.87 Å)", "Al1": "2 Co at 2.48 Å, 6 Ni (4 at 2.48 and 2 at 2.49 Å) and 6 Al (5 at 2.86 and 1 at 2.87 Å)", "Al2": "7 Ni (1 at 2.47 and 6 at 2.48 Å), 1 Co at 2.47 Å and 6 Al (3 at 2.86 and 3 at 2.87 Å)"}, "lowest_mixture_of_other_formulas": [{"formula": "NiAl", "space_group": "Pm-3m", "share_of_atoms": 0.667, "formation_energy_eV_per_atom": -0.676, "structure_is_from": "the Materials Project"}, {"formula": "CoNiAl2", "space_group": "Fm-3m", "share_of_atoms": 0.333, "formation_energy_eV_per_atom": -0.613, "structure_is_by_analogy": true}], "energy_above_that_mixture_meV_per_atom": 4}, "structure": {"cell": {"a": 4.051, "b": 12.144, "c": 5.728}, "sites": [["Co", "2a", 0, 0, 0], ["Ni", "2d", 0, 0, 0.5], ["Ni", "4i", 0, 0.3329, 0], ["Ni", "4j", 0, 0.3321, 0.5], ["Al", "4l", 0, 0.5, 0.2498], ["Al", "8n", 0, 0.1662, 0.2498]], "relaxed_in": "r²SCAN", "before_relaxation": {"source": "a calculated one from the Alexandria database", "space_group": "Cmmm", "cell": {"a": 4.067, "b": 12.201, "c": 5.814}, "sites": [["Co", "2a", 0, 0, 0], ["Ni", "2d", 0, 0, 0.5], ["Ni", "4i", 0, 0.3336, 0], ["Ni", "4j", 0, 0.3318, 0.5], ["Al", "4l", 0, 0.5, 0.2481], ["Al", "8n", 0, 0.1656, 0.2486]]}}, "notes_on_the_results": {"notes": ["The relaxed crystal is itself among the listed phases, one from Alexandria."]}, "run_times": {"relaxation_and_ground_state": ["The learned potential PET-OMat, first guess at the structure, which DFT may not use (12 atoms): 9 s on 4 vCPUs (AMD EPYC).", "r²SCAN single point, 2 runs (12 atoms): 11 s (320 k-points, light settings) and 13 s (72 k-points, spin-polarised) on 4 vCPUs (AMD EPYC).", "r²SCAN single point, 10 runs (spin-polarised): from 9 s (12 atoms, 320 k-points, light settings) to 42 s (24 atoms, 288 k-points) on 16 vCPUs, summing to 3.1 min.", "r²SCAN relaxation, 4 runs (spin-polarised): from 14 s (12 atoms, 270 k-points, 5 steps) to 52 s (24 atoms, 288 k-points, 4 steps) on 16 vCPUs (AMD EPYC), summing to 1.8 min.", "r²SCAN single point with band energies (24 atoms, 288 k-points, bands at 177 k-points, spin-polarised): 67 s on 16 vCPUs (AMD EPYC).", "Together these used 99 vCPU-minutes."]}}